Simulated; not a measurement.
{"formula": "PbTiO3", "space_group": "P4mm", "property": "a dopant's or impurity's charge states, levels and formation energy", "of": {"defect": "interstitial Ta"}, "series": ["Guests between the atoms in PbTiO3 (P4mm)", "Ta between the atoms in different crystals"], "results": {"r²SCAN": {"method": {"name": "r²SCAN supercell at one k-point, searched from several starting structures in PBEsol, with more supplied afterwards, corrected for its size, and set against HSE06's band edges, with the energies of the states that are stable or nearly so from a larger supercell of 115 atoms", "program": "VASP 6.6.1 for the supercells and the alignment of the band edges, and our DFT code for the host's permittivities, gap in HSE06 and competing phases, with our own scripts for the search, the relaxations and the size correction", "known_error": "As it's run here, against 10 measured levels of interstitials (all in Si or Ge), this method was 0.08 eV off on average, or 7% of the gap (18% at worst), where guessing mid-gap is 27% off. Any that it didn't find in the gap (2) count as at its edge. That passed our mark. As it's run here, against 33 measured levels of 4d and 5d metals on a site (21 in Si or Ge), this method was 0.18 eV off on average, or 14% of the gap (35% at worst), and mostly too high, where guessing mid-gap is 26% off. Any that it didn't find in the gap (5) count as at its edge. That passed our mark. The tests of the method as it's run here weren't blind: the calculation, and our rules for which values count, were refined after results on those cases had been seen, though nothing was fitted to them. Formation energies were checked only for 8 interstitial 3d metals in Si, and were 0.43 eV (16%) from measured ones on average, and mostly too low.", "formation_energies": "They are VASP's, all lowered by 0.12 eV, which is our DFT code's difference from it on single points at a charge of +4, each with its own elements. That is because VASP's PAW files here are lighter."}, "values": {"host_band_gap_in_HSE06_eV": 3.06, "stable_charges": null, "transition_levels": [{"charges": "+5/+4", "above_valence_band_eV": 1.19, "below_conduction_band_eV": 1.86}, {"charges": "+4/+3", "above_valence_band_eV": null, "below_conduction_band_eV": null}], "formation_energy_with_fermi_level_at_valence_band_top_eV": {"+5": -4.25, "+4": -3.06, "+3": null}, "formation_energy_with_fermi_level_in_mid_gap_eV": 3.05, "growth_for_these_energies": {"favours_the_defect": "most", "chemical_potentials_from_elements_at_0_K_eV": {"Ta": -4.48}, "in_equilibrium_with": ["elemental Pb", "solid Pb₄Ti₂Ta₂O₁₃ (structure by analogy)", "solid PbTi₃O₇ from the Materials Project"]}, "unpaired_electrons": {"+5": 0, "+4": 1}, "capture_of_a_carrier": {"charge_before": 5, "captures": "electron", "zero_phonon_line_eV": 1.86, "relaxation_energy_eV": null, "mean_phonon_energy_meV": null, "huang_rhys_factor": null, "classical_barrier_to_nonradiative_capture_eV": null, "emission_peak_if_radiative_eV": null, "emission_width_at_300_K_eV": null}}, "bader_charges": {"method": "Bader's partition of r²SCAN's density in our DFT code, on VASP's structures and spins, in units of e. They are usually much smaller than formal charges.", "by_the_cell's_charge": {"+5": {"guest": 2.99, "nearest_neighbours": [{"element": "O", "count": 5, "mean_charge": -1.23, "in_the_perfect_crystal": -1.25}]}, "+4": {"guest": 2.99, "nearest_neighbours": [{"element": "O", "count": 5, "mean_charge": -1.26, "in_the_perfect_crystal": -1.25}]}, "−1": {"guest": 1.54, "nearest_neighbours": [{"element": "O", "count": 4, "mean_charge": -1.32, "in_the_perfect_crystal": -1.27}]}}}, "second_code": {"method": "Our DFT code repeated the stable states in r²SCAN as single points on VASP's structures and spins, with its own PAW files and its own energies of the elements. It then searched each for a lower electronic state, with the spin free and the atoms held. The structures, the band edges, any change in a larger supercell and any hydrogen-like estimate are taken from the first calculation, so those aren't checked.", "levels_above_valence_band": {"(+5/+4)": {"VASP_eV": 1.19, "dft_eV": 1.27, "difference_as_percent_of_the_gap": 2.7}}, "formation_energy_from_the_elements_in_mid_gap": {"VASP_eV": -1.31, "dft_eV": -1.43, "difference_as_percent": -9.5}, "search_by_charge": {"+5": "It found no state more than 0.05 eV lower.", "+4": "It found no state more than 0.05 eV lower.", "−1": "It found no state more than 0.05 eV lower."}}, "g0w0": {"method": "Our DFT code ran G₀W₀ from r²SCAN, without spin–orbit coupling, on the host's own cell, with a k-mesh of 4×4×3, and on the defect's closed shells, with the supercell's 60 sites and one k-point. A closed shell's quasiparticle gives the level with the atoms held, and our own code corrects that for the cell's size, taking its charge as a point. VASP's energy of the relaxation that follows is added where an electron leaves, and subtracted where one arrives. A level that takes several electrons at once is the mean of its steps. These levels weren't converged in the cell's size or checked against measurements, and a d or f level can depend strongly on the functional from which G₀W₀ starts.", "host's_gap_eV": 3.33, "levels": {"(+5/+4)": {"r²SCAN's_level_as_percent_of_HSE06's_gap": 39, "G₀W₀'s_level_above_its_valence_band_eV": 1.65, "as_percent_of_its_gap": 49, "steps": [{"from_charge": 5, "to_charge": 4, "G₀W₀'s_level_with_the_atoms_held_eV": 2.66, "r²SCAN's_relaxation_energy_eV": 0.98, "change_in_a_larger_supercell_eV": -0.04, "doubt": "With the atoms held in the first supercell, the carrier may be mixed with its band, so this relaxation energy isn't settled, and the level is less sure."}]}}}}, "HSE06": {"method": {"name": "HSE06 supercell at one k-point, with the atoms relaxed from where r²SCAN left them after a search in PBEsol, and also from where the other hybrid did, and from the structures that were supplied afterwards, and corrected for its size, with r²SCAN's changes of energy in a larger supercell of 115 atoms", "program": "Our DFT code, after the semilocal runs in VASP 6.6.1, with our own scripts for the search, the relaxations and the size correction", "known_error": "As it's run here, against 9 measured levels of interstitials (all in Si or Ge), this method was 0.13 eV off on average, or 12% of the gap (28% at worst), where guessing mid-gap is 26% off. Any that it didn't find in the gap (2) count as at its edge. That missed our pass mark, since it lacked over a fifth of the levels. It gave no value for 1 more. As it's run here, against 33 measured levels of 4d and 5d metals on a site (21 in Si or Ge), this method was 0.12 eV off on average, or 10% of the gap (32% at worst), and mostly too high, where guessing mid-gap is 26% off. Any that it didn't find in the gap (6) count as at its edge. That passed our mark. The tests of the method as it's run here weren't blind: the calculation, and our rules for which values count, were refined after results on those cases had been seen, though nothing was fitted to them."}, "values": {"host_band_gap_eV": 3.12, "stable_charges": null, "transition_levels": [{"charges": "+5/+4", "above_valence_band_eV": 1.22, "below_conduction_band_eV": 1.9}, {"charges": "+4/+1", "above_valence_band_eV": null, "below_conduction_band_eV": null}], "capture_of_a_carrier": {"charge_before": 5, "captures": "electron", "zero_phonon_line_eV": 1.9, "relaxation_energy_eV": 1.34, "mean_phonon_energy_meV": null, "huang_rhys_factor": null, "classical_barrier_to_nonradiative_capture_eV": null, "emission_peak_if_radiative_eV": null, "emission_width_at_300_K_eV": null}}}, "DD-RSH-CAM": {"method": {"name": "DD-RSH-CAM supercell at one k-point, with the atoms relaxed from where r²SCAN left them after a search in PBEsol, and also from where the other hybrid did, and from the structures that were supplied afterwards, and corrected for its size, with r²SCAN's changes of energy in a larger supercell of 115 atoms", "program": "Our DFT code, after the semilocal runs in VASP 6.6.1, with our own scripts for the search, the relaxations and the size correction", "known_error": "As it's run here, against 9 measured levels of interstitials (all in Si or Ge), this method was 0.23 eV off on average, or 20% of the gap (54% at worst), and mostly too high, where guessing mid-gap is 26% off. Any that it didn't find in the gap (2) count as at its edge. That missed our pass mark, since it lacked over a fifth of the levels. It gave no value for 1 more. As it's run here, against 31 measured levels of 4d and 5d metals on a site (21 in Si or Ge), this method was 0.17 eV off on average, or 13% of the gap (32% at worst), and mostly too high, where guessing mid-gap is 25% off. Any that it didn't find in the gap (6) count as at its edge. That passed our mark. It gave no value for 2 more. The tests of the method as it's run here weren't blind: the calculation, and our rules for which values count, were refined after results on those cases had been seen, though nothing was fitted to them."}, "values": {"host_band_gap_eV": 3.86, "stable_charges": null, "transition_levels": [{"charges": "+5/+4", "above_valence_band_eV": 1.55, "below_conduction_band_eV": 2.31}, {"charges": "+4/+2", "above_valence_band_eV": 2.98, "below_conduction_band_eV": 0.88}, {"charges": "+2/0", "above_valence_band_eV": null, "below_conduction_band_eV": null}], "capture_of_a_carrier": {"charge_before": 5, "captures": "electron", "zero_phonon_line_eV": 2.31, "relaxation_energy_eV": 1.29, "mean_phonon_energy_meV": null, "huang_rhys_factor": null, "classical_barrier_to_nonradiative_capture_eV": null, "emission_peak_if_radiative_eV": 1.02, "emission_width_at_300_K_eV": null}}}}, "agreement": "This defect has no settled list of stable charges in r²SCAN, HSE06 or DD-RSH-CAM, so the functionals aren't compared on those, or on whether it has donor or acceptor levels. The one level that can be compared is (+5/+4): r²SCAN, HSE06 and DD-RSH-CAM put it 39%, 39% and 40% of the way up their gaps, and differ by 1% of the gap. Levels that aren't settled in r²SCAN, HSE06 and DD-RSH-CAM are left out of this comparison, and may differ more. These results aren't independent: they share the structures that were supplied, the hybrids otherwise start from r²SCAN's structures and spins, or from each other's, and try no other charge, and r²SCAN takes HSE06's band edges.", "formation_energy_from_the_elements_in_mid_gap": {"about": "The guest comes from its element at 0 K, and any atom that it replaces returns to its own, so no compound limits their chemical potentials. The Fermi level is in the middle of HSE06's gap, and each method has its own lowest charge there. The elements have r²SCAN's structures and magnetic orders in each method, but for weak moments and moves worth under 0.05 eV, and any change that r²SCAN found in a larger supercell is added in each, except as the notes on HSE06 say. Unless it's noted otherwise, the r²SCAN and rev-vdW-DF2 values are VASP's, shifted by our DFT code's difference from it on single points in r²SCAN. The HSE06 value comes from the same code and supercells as its levels, with no dispersion forces. The rev-vdW-DF2 value comes from single points in VASP on r²SCAN's structures and spins, at each charge within 0.5 eV of the lowest in r²SCAN. HSE06's and rev-vdW-DF2's formation energies haven't been checked against measurements.", "r²SCAN": {"program": "VASP, shifted towards our DFT code", "charge": 4, "energy_eV": -1.43}, "HSE06": {"no_value": "It isn't settled in this method."}, "rev-vdW-DF2": {"program": "VASP, shifted towards our DFT code", "charge": 4, "energy_eV": -0.91}, "agreement": {"on_the_sign": "they agree", "spread_eV": 0.52, "spread_as_percent_of_the_mean_size": 44}}, "explaining_quantities": {"about": "These are for the first supercell, and the charges that came out stable, except those whose energy is only an estimate. Each functional relaxes from the last one's structure, and stops once it's predicted to gain under 8 meV more (16 in r²SCAN, after its first step), so distances may be a few hundredths of an Å off its own minimum, or still the last one's. One k-point can split bonds that should be equal, by as much as 6% for a soft centre in a narrow gap, and so a splitting of that size doesn't show a real distortion. A guest's move off its site may be false too. Orbitals are Kohn–Sham ones at the supercell's one k-point, which misses the band edges, and count from that functional's own valence-band top with no correction for the cell's charge, so they aren't transition levels. The nearest atoms needn't all be bonded.", "host_band_edges_on_r²SCAN's_structure_with_the_mean_potentials_aligned": {"r²SCAN": {"valence_band_top_eV": 0.0, "conduction_band_bottom_eV": 2.14}, "HSE06": {"valence_band_top_eV": -0.37, "conduction_band_bottom_eV": 2.69}}, "host_static_permittivity_in_r²SCAN_principal_values": [16.8, 52.2, 52.2], "r²SCAN": {"moments_and_shares": "within VASP's atomic spheres", "by_charge": {"+5": {"is_settled": false, "nearest_atoms_Å": {"O": [1.84, 1.91, 1.92, 2.03, 2.05]}, "largest_move_of_a_host_atom_Å": 2.82, "the_cell's_moment_μB": 0, "highest_filled_orbital": {"eV": -0.55, "percent_on_the_guest": 0}, "lowest_empty_orbital": {"eV": 2.0, "percent_on_the_guest": 3}}, "+4": {"is_settled": false, "nearest_atoms_Å": {"O": [1.85, 1.97, 1.98, 1.99, 1.99]}, "largest_move_of_a_host_atom_Å": 4.89, "the_cell's_moment_μB": 1, "moment_on_the_guest_μB": 0.0, "highest_filled_orbital": {"eV": 1.24, "percent_on_the_guest": 0}, "lowest_empty_orbital": {"eV": 2.06, "percent_on_the_guest": 3}}, "-1": {"is_settled": false, "nearest_atoms_Å": {"O": [1.99, 2.0, 2.06, 2.07]}, "largest_move_of_a_host_atom_Å": 0.98, "the_cell's_moment_μB": 0, "highest_filled_orbital": {"eV": 2.17, "percent_on_the_guest": 29}, "lowest_empty_orbital": {"eV": 2.57, "percent_on_the_guest": 6}}}}, "HSE06": {"moments_and_shares": "Hirshfeld's and Voronoi's, in our DFT code", "by_charge": {"+5": {"is_settled": false, "nearest_atoms_Å": {"O": [1.83, 1.91, 1.92, 2.03, 2.05]}, "largest_move_of_a_host_atom_Å": 2.81, "the_cell's_moment_μB": 0, "highest_filled_orbital": {"eV": -0.59, "percent_on_the_guest": 0}, "lowest_empty_orbital": {"eV": 3.01, "percent_on_the_guest": 3}}, "+4": {"is_settled": false, "nearest_atoms_Å": {"O": [1.82, 1.97, 1.98, 1.98, 1.99]}, "largest_move_of_a_host_atom_Å": 4.9, "the_cell's_moment_μB": 1, "moment_on_the_guest_μB": 0.0, "highest_filled_orbital": {"eV": 1.19, "percent_on_the_guest": 0}, "lowest_empty_orbital": {"eV": 3.04, "percent_on_the_guest": 3}}, "+1": {"is_settled": false, "nearest_atoms_Å": {"O": [1.81, 1.96, 1.96, 2.02, 2.02]}, "largest_move_of_a_host_atom_Å": 2.75, "the_cell's_moment_μB": 0, "highest_filled_orbital": {"eV": 2.16, "percent_on_the_guest": 7}, "lowest_empty_orbital": {"eV": 3.46, "percent_on_the_guest": 0}}, "-1": {"is_settled": false, "nearest_atoms_Å": {"O": [1.97, 1.97, 1.98, 1.99]}, "largest_move_of_a_host_atom_Å": 1.01, "the_cell's_moment_μB": 0, "highest_filled_orbital": {"eV": 1.79, "percent_on_the_guest": 14}, "lowest_empty_orbital": {"eV": 3.44, "percent_on_the_guest": 0}}}}, "DD-RSH-CAM": {"moments_and_shares": "Hirshfeld's and Voronoi's, in our DFT code", "by_charge": {"+5": {"is_settled": false, "nearest_atoms_Å": {"O": [1.81, 1.91, 1.92, 2.04, 2.04]}, "largest_move_of_a_host_atom_Å": 2.82, "the_cell's_moment_μB": 0, "highest_filled_orbital": {"eV": -0.58, "percent_on_the_guest": 0}, "lowest_empty_orbital": {"eV": 3.7, "percent_on_the_guest": 3}}, "+4": {"is_settled": false, "nearest_atoms_Å": {"O": [1.8, 1.97, 1.98, 1.98, 1.99]}, "largest_move_of_a_host_atom_Å": 4.9, "the_cell's_moment_μB": 1, "moment_on_the_guest_μB": 0.0, "highest_filled_orbital": {"eV": 1.0, "percent_on_the_guest": 0}, "lowest_empty_orbital": {"eV": 3.73, "percent_on_the_guest": 4}}, "+2": {"is_settled": false, "nearest_atoms_Å": {"O": [1.8, 1.94, 1.95, 1.99, 2.03]}, "largest_move_of_a_host_atom_Å": 2.75, "the_cell's_moment_μB": 1, "moment_on_the_guest_μB": 0.06, "highest_filled_orbital": {"eV": 1.69, "percent_on_the_guest": 4}, "lowest_empty_orbital": {"eV": 3.91, "percent_on_the_guest": 4}}, "0": {"is_settled": false, "nearest_atoms_Å": {"O": [1.92, 1.92, 1.94, 1.94]}, "largest_move_of_a_host_atom_Å": 1.11, "the_cell's_moment_μB": 1, "moment_on_the_guest_μB": 0.04, "highest_filled_orbital": {"eV": 1.59, "percent_on_the_guest": 30}, "lowest_empty_orbital": {"eV": 3.97, "percent_on_the_guest": 5}}, "-1": {"is_settled": false, "nearest_atoms_Å": {"O": [1.95, 1.95, 2.02, 2.05]}, "largest_move_of_a_host_atom_Å": 1.04, "the_cell's_moment_μB": 0, "moment_on_the_guest_μB": -0.59, "highest_filled_orbital": {"eV": 2.26, "percent_on_the_guest": 52}, "lowest_empty_orbital": {"eV": 3.97, "percent_on_the_guest": 5}}}}}, "structure": {"host": {"relaxed_in": "r²SCAN", "relaxed_by": "our DFT code", "cell": {"a": 3.842, "c": 4.483}, "sites": [["Pb", "1a", 0, 0, 0], ["Ti", "1b", 0.5, 0.5, 0.4515], ["O", "1b", 0.5, 0.5, 0.8398], ["O", "2c", 0.5, 0, 0.3487]], "starting_structure": "a measured one from the Crystallography Open Database"}, "defect_in_r²SCAN": {"supercell_vectors_Å": [[7.685, -3.842, 4.483], [3.842, 7.685, -4.483], [-3.842, 7.685, 4.483]], "the_16_nearest_atoms_from_the_guest_by_charge_Å": {"+5, not settled": [["O", 0.09, -0.05, 1.84], ["O", -1.87, 0.22, -0.33], ["O", 0.1, -1.88, -0.36], ["O", 0.33, 2.01, 0.0], ["O", 1.98, 0.21, -0.49], ["O", 0.0, 0.21, -2.33], ["Ti", 2.28, 1.83, 0.47], ["Pb", -1.92, -1.98, -1.94], ["Pb", -1.95, 2.06, -1.97], ["Pb", 2.07, -2.02, -1.98], ["Pb", 1.99, -1.73, 2.57], ["Pb", -1.9, -1.8, 2.6], ["Pb", -1.81, 1.91, 2.69], ["Ti", -3.78, 0.1, 0.16], ["Ti", 0.14, -3.79, 0.15], ["O", 3.52, 0.57, 1.46]], "+4, not settled": [["O", 0.03, 0.05, 1.84], ["O", -1.95, 0.0, -0.33], ["O", 0.0, -1.96, -0.31], ["O", 1.96, 0.01, -0.3], ["O", 0.02, 1.97, -0.31], ["O", 0.08, 0.06, -2.33], ["Pb", 2.01, 2.05, 1.48], ["Pb", -1.99, -2.02, -1.72], ["Pb", -1.99, 2.01, -1.96], ["Pb", 2.02, -2.0, -1.95], ["Pb", 2.03, 2.05, -2.04], ["Pb", 1.94, -1.84, 2.56], ["Pb", -1.95, -1.86, 2.56], ["Pb", -1.91, 1.9, 2.62], ["Ti", -3.86, 0.02, 0.16], ["Ti", 0.03, -3.88, 0.2]], "-1, not settled": [["O", 0.04, 1.99, 0.04], ["O", -0.02, -2.0, 0.04], ["O", 2.05, 0.03, -0.26], ["O", -2.06, -0.02, -0.2], ["Ti", -1.95, 1.92, 0.4], ["Ti", 1.97, -1.91, 0.38], ["Pb", -0.02, 0.04, -2.81], ["Ti", 2.01, 1.96, 0.34], ["Ti", -2.01, -1.98, 0.28], ["Pb", 0.0, -0.02, 2.88], ["O", 2.01, 1.92, 2.11], ["O", -2.07, -2.05, 2.05], ["O", 2.04, -1.99, 2.16], ["O", -2.06, 2.03, 2.17], ["O", -1.82, -1.82, -2.62], ["O", 1.85, -1.88, -2.61]]}}}, "notes": {"on all the methods": ["Charges from +5 to −1 were calculated, in a supercell of 60 atoms whose images lie 9.7 Å apart. There, at one mean-value k-point, away from Γ, VASP relaxed 115 defect structures with PBEsol, and then, with r²SCAN, the best at each charge that the defect held. A relaxation stops, often at its first step in the second functional, once it is predicted to gain under 4 meV more in the first or 8 meV in the second (16 after its first step), and that gain is counted. One that runs out of steps may have up to 50 meV left. The size correction (after Kumagai and Oba) uses a static permittivity of 17 to 52 by axis. Of the structures in PBEsol, 72 began from random places, at charges of +5, +4, +3, +2, +1 and −1, and 37 of these came to no usable end. Where PBEsol left other forms near the best there, the lowest few were relaxed in r²SCAN too. Last, six in PBEsol began from the best structure of a nearby charge. That stage found no clearly lower state that is counted. After all that, one more structure was supplied, since other runs of ours suggested a lower state or a further stable charge. At +4 there was one that we had reached by relaxations, at this charge or others, from a starting structure with the guest in a host atom's place and that atom beside it. That one was relaxed in r²SCAN in the first supercell and, if it was sound there, in the larger one, which decides. That lowered r²SCAN's own state by 0.71 eV at +4. Each form that we had reached so was also tried in PBEsol at any nearby charge where it seemed promising, and only the best were supplied.", "But for what was supplied, only its likeliest places and some random ones were calculated, so a lower one may have been missed.", "A guest that takes a host atom's site, and leaves that atom between the others, can count as this defect too, but the search often misses such forms. The values aren't compared with those of the two as separate defects, which may cost less.", "Only the nearest neighbours are listed, so longer bonds may be left out.", "Every value leaves out spin–orbit coupling, which in r²SCAN narrows the host's gap by 0.02 eV (1%). It is strong in the 5d shell of Ta, so any level or spin that involves that shell is less sure.", "The host was relaxed with its symmetry kept. On a coarser k-mesh that both codes took, VASP's gap with the supercell's PAW files differs from our DFT code's in HSE06 by −0.065 eV (−2.1%), and in DD-RSH-CAM by −0.062 eV (−1.7%). The conduction-band bottom is set by our DFT code's gap, so depths below it from VASP's cells would change by as much against VASP's own.", "DD-RSH-CAM's share of exact exchange comes from the electronic permittivity in r²SCAN, and wasn't made self-consistent. Fitted to the screening in the random-phase approximation on r²SCAN's bands, its inverse range is 1.40 Å⁻¹.", "The search can still miss a lower structure. In 91 settled defects of a random sample, twelve further random starting structures at each charge that they held lowered the least energy at some Fermi level by over 0.1 eV in 11, in r²SCAN's first supercell. The median of those falls was 0.4 eV (17% of the gap), and the largest 1.9 eV. Counting unstable charges too, 27 of 424 states fell by over 0.1 eV. This record's values include no such further random structures.", "To scale any error here, 0.1 eV is 3.3% of this crystal's gap in HSE06. The tests and other runs of ours that the methods' notes cite mostly used earlier builds of the programs."], "on r²SCAN": ["Aligned by the mean electrostatic potential, HSE06's valence-band top lies 0.37 eV below r²SCAN's, and its conduction-band bottom 0.55 eV above r²SCAN's, whose gap is 2.14 eV with the supercell's settings. Unless it is said below, a deep level stays put while those edges move, so its depth changes by that edge's shift.", "With r²SCAN, VASP also relaxed the states that are stable or nearly so in a larger supercell, of 115 atoms whose images lie 12.2 Å apart, and corrected them likewise. That changed their energies by −0.07 eV at +5, −0.11 eV at +4, −0.07 eV at +3, −0.16 eV at +2, +0.13 eV at +1, −0.16 eV at 0 and +0.06 eV at −1. The results include those changes, while the structures and the relaxation that follows a capture are the first cell's. Any other charge takes the change of the nearest one that was repeated. Counting from the valence-band top, the first cell alone gave (+5/+4) at 1.23 eV; (+4/−1) unsettled at 2.77 eV. A still larger cell might move the formation energy by up to as much again, either way.", "The level (+4/+3) isn't given: a further electron may well be held like the one before it, but this method can't show how deeply.", "At a charge of +4, with one unpaired electron and 60% of the atoms' spin on one Ti, it has 5 O at 1.85 to 1.99 Å, and one Ti atom has moved 4.9 Å away from it. At a charge of +5, it has 5 O at 1.84 to 2.05 Å, and one Ti atom has moved 2.8 Å away from it. At a charge of −1, it has 4 O at 1.99 to 2.07 Å, and one Pb atom has moved 1.0 Å away from it.", "At a charge of +1 it or the atoms near it can rearrange, but the best such structure that was found misses being stable by 0.20 eV where it comes nearest: it has 5 O at 1.83 to 2.03 Å, and one Ti atom has moved 2.8 Å away from it.", "From its element at 0 K, whatever else that would form, it costs 4.48 eV less.", "At a charge of +5 the defect can capture an electron from the conduction-band bottom, which frees 1.86 eV. The atoms then rearrange, by 32.7 amu^½ Å in mass-weighted distance. An atom moves by 1.5 Å or more, even to the nearest copy of the final structure. Any error in HSE06's gap passes into these energies. So this capture's relaxation may include a step from one well to another, which one pair of parabolas doesn't describe, and no phonon energy, Huang–Rhys factor, barrier or width is given. With the atoms held, the captured electron's level lies near its band as the supercell's own run has that, which needn't be at the edge from which these energies count. So it may be mixed with that band's states, which would weaken the forces, and the relaxation energy, the phonons' energy, the Huang–Rhys factor, the barrier and any emission aren't settled. This isn't the light of a transition within Ta's own d or f shells, which wasn't calculated. In our tests of an earlier version of this method in GaN, emission peaks were 0.15 to 0.9 eV too low, or 4 to 26% of its gap.", "Where Ta has a partly filled d or f shell, its levels are less sure, since r²SCAN misplaces such a shell. At a charge of +5 the correction for the cell's size is 1.9 eV. It takes the charge as a point, and hasn't been tested here at so high a charge, so what rests on that state is less sure than usual.", "These further numbers aren't settled. By r²SCAN's own states, at +5, +4, +3, +2, +1, 0 and −1, (+4/−1) lies 0.25 eV below the conduction-band bottom, (+1/0) lies 0.11 eV inside the conduction band and (+4/+3) lies 0.41 eV inside the conduction band. A carrier in a wide orbital is counted from its band edge there, and moves with it from r²SCAN to HSE06. The energy of so spread an electron depends on the cell. At its one k-point, the perfect crystal's lowest empty level lies 0.00 eV above the conduction-band bottom.", "Whether a charge more negative than +3 is stable isn't known, since that turns on an energy that this method can't give.", "These numbers aren't settled, and are only for information. The charges that came out stable are +5, +4 and −1. With the Fermi level at the valence-band top, the formation energy came out at −0.17 eV or less at a charge of +3, 2.62 eV at +2, 5.55 eV at +1 and 10.97 eV at −1. A bound isn't a run's energy, but that of the next charge with a weakly bound carrier added. Counted from the valence-band top, the runs put the level (+4/−1) at 2.81 eV.", "O₂ is taken as no richer than at 1000 K and 1 bar, and all else is at 0 K. With the Fermi level less than 0.85 eV above the valence-band top its energy is below zero, so it would form until it had pushed the Fermi level back.", "The size correction reaches 1.9 eV in the first supercell, so the energy at a charge of +5 is less sure. In such a compound of Pb and Ti, HSE06's gap may be too wide as well as too narrow, and the levels' depths err with it. The edges' error also passes into the formation energies of charged states, and of those with a shallow or localised carrier.", "The chemical potentials rest on energies at 0 K in r²SCAN, by our DFT code, of the elements, the host and any competing phases, each relaxed within its symmetry and searched for lower magnetic states in small cells. Those phases were picked from lists of known and predicted crystals by earlier calculations and learned potentials' estimates, so one may have been missed. Unmeasured cells that seem to be only the host with a little of the guest weren't counted.", "The potentials depend on a compound of which our lists have no measured structure. If it isn't really so stable, the defect would usually cost less.", "At a charge of +5 and +4 it has in effect taken one Ti's site in the first supercell, so the atom without a site is the host's."], "on HSE06": ["Our DFT code then relaxed the perfect cell and ten of the defect's structures in HSE06, on the same lattice. The perfect cell's atoms moved by up to 0.04 Å, which gained 0.22 eV, and the defect's structures were given the same moves beforehand. The valence-band top and the gap of 3.12 eV are HSE06's by our DFT code for the crystal's own cell, whose atoms were relaxed likewise, but on a k-mesh and with its symmetry kept. That widened the gap by 0.06 eV.", "A carrier is widely spread in the hybrid. Such an electron's level is less sure, and for interstitial 3d metals in Si has come out too shallow. The levels beside a charge of +1 aren't settled.", "A charge of −1 isn't counted, since its last carriers may belong to the host, and stay near the defect only in so small a cell. But it may be a real state of the defect.", "At each structure's end our DFT code searched for a lower electronic state, with the net spin free. The atoms were held in that search, so it can miss a state that is lower only once they have moved. At a charge of 0 the state that counts is that search's, with one unpaired electron, and lies 0.14 eV below the state with three unpaired electrons from which the search began, which is part of its gain on relaxing. At a charge of −1 the state that counts is that search's, with opposed moments and no net spin, and lies 0.60 eV below the state with no net spin from which the search began, which is part of its gain on relaxing.", "At a charge of +3 the defect was also relaxed from the structure and spin that it has in DD-RSH-CAM, which gave the state that counts, whose gain on relaxing is from there. At a charge of −1 the defect was also relaxed from the structure and spin that it has in DD-RSH-CAM, which gave no clearly lower state that it holds tightly. Last, this hybrid relaxed the defect straight from each supplied structure. At +4 that gave the state that counts, whose gain on relaxing is from there.", "With r²SCAN, VASP also relaxed the states that are stable or nearly so in a larger supercell, of 115 atoms whose images lie 12.2 Å apart, and corrected them likewise. That changed their energies by −0.07 eV at +5, −0.11 eV at +4, −0.07 eV at +3, −0.16 eV at +2, +0.13 eV at +1, −0.16 eV at 0 and +0.06 eV at −1. HSE06 wasn't run in that cell, and its energies at those charges are given the same changes. Any other charge takes the change of the nearest one that was repeated. An exception is a charge of +2, where HSE06's energy is changed by +0.03 eV instead. There the larger cell seems to have fallen into a lower form that HSE06's cell already has, and whose gain would otherwise count twice. Relaxed in r²SCAN from HSE06's structure, and corrected likewise, the first cell too ends below its earlier energy, by at least the part that is left out.", "As the Fermi level rises through the gap, the defect's charge seems to go from +5 to +4, then +1, then −1. (+5/+4) lies 1.22 eV above the valence-band top and 1.90 eV below the conduction-band bottom. (+4/+1) isn't settled, and came out 2.76 eV above the valence-band top and 0.36 eV below the conduction-band bottom. It takes more than one electron at once (negative U), and there the charge +3 lies 0.24 eV higher and +2 lies 0.00 eV higher. (+1/−1) isn't settled: at a charge of 0, its electron might trap itself in so polar a crystal, and no distortion that would trap it was calculated. Whatever that state's energy, the charges +1 and −1 cross 3.02 eV above the valence-band top and 0.10 eV below the conduction-band bottom, so the donor level is at least that deep. The charge of −1 may not be stable at all, since the state at a charge of 0 may lie lower.", "Counting from the valence-band top, the study from r²SCAN's energies, in HSE06's gap of 3.06 eV on r²SCAN's structure, has (+5/+4) at 1.19 eV; (+4/−1) unsettled at 2.80 eV. Not all of that study's levels are settled.", "At a charge of +4, with one unpaired electron and 59% of the atoms' spin on one Ti, it has 5 O at 1.82 to 1.99 Å, and one Ti atom has moved 4.9 Å away from it. At a charge of +5, it has 5 O at 1.83 to 2.05 Å, and one Ti atom has moved 2.8 Å away from it. At a charge of +1, it has 5 O at 1.81 to 2.02 Å, and one Ti atom has moved 2.7 Å away from it. At a charge of −1, it has 4 O at 1.98 Å, and one Pb atom has moved 1.0 Å away from it.", "The defect's own relaxation in HSE06 gained 0.05 eV at +5, 0.04 eV at +4, 0.03 eV at +3, 0.39 eV at +2, 0.08 eV at +1, 0.37 eV at 0 and 0.72 eV at −1. At a charge of +1 a carrier has a wide orbital, which in so small a cell gains up to 0.16 eV too much by exchange with itself, so it may be bound that much less.", "At a charge of +5 the defect can capture an electron from the conduction-band bottom, which frees 1.90 eV. The atoms then rearrange, by 33.1 amu^½ Å in mass-weighted distance, and give 1.34 eV to phonons, so the emission peaks at 0.56 eV. An atom moves by 1.5 Å or more, even to the nearest copy of the final structure. Any error in HSE06's gap passes into these energies. So this capture's relaxation may include a step from one well to another, which one pair of parabolas doesn't describe, and no phonon energy, Huang–Rhys factor, barrier or width is given. This isn't the light of a transition within Ta's own d or f shells, which wasn't calculated. By these energies so much of what the capture frees goes to phonons that it would hardly give light, so its peak is only for information. This hybrid's light, as it's calculated here, wasn't checked against measurement.", "Where Ta has a partly filled d or f shell, its levels are less sure, since its starting structures and spins come mostly from semilocal functionals, and a hybrid too can misplace such a shell. At a charge of +5 the correction for the cell's size is 0.9 eV. It takes the charge as a point, and hasn't been tested here at so high a charge, so what rests on that state is less sure than usual.", "These further numbers aren't settled. By HSE06's own states, at +5, +4, +3, +2, +1, 0 and −1, (+1/0) lies 0.03 eV inside the conduction band. The energy of so spread an electron depends on the cell. At its one k-point, the perfect crystal's lowest empty level lies 0.01 eV above the conduction-band bottom, and the electron gains up to 0.16 eV by exchange with itself.", "In such a compound of Pb and Ti, HSE06's gap may be too wide as well as too narrow, and the levels' depths err with it.", "At a charge of +5, +4 and +1 it has in effect taken one Ti's site in the first supercell, so the atom without a site is the host's."], "on DD-RSH-CAM": ["Our DFT code then relaxed the perfect cell and ten of the defect's structures in DD-RSH-CAM, on the same lattice. The perfect cell's atoms moved by up to 0.05 Å, which gained 0.43 eV, and the defect's structures were given the same moves beforehand. The valence-band top and the gap of 3.86 eV are DD-RSH-CAM's by our DFT code for the crystal's own cell, whose atoms were relaxed likewise, but on a k-mesh and with its symmetry kept. That widened the gap by 0.10 eV. DD-RSH-CAM's share of exact exchange falls from 100% at short range to 17% at long range, which is the inverse of the crystal's electronic permittivity, and is half way between at 0.3 Å. Where a band edge is made of d levels whose shell isn't full, DD-RSH-CAM's gap can be far too wide: by 1 to 3 eV in the monoxides from MnO to NiO (Liu et al., 2020, J. Phys.: Condens. Matter 32, 015502). In our tests it is 0.7 eV too wide in TiO₂, whose shell is empty, and in LiCoO₂, whose cobalt has no moment, it is 6.5 eV where HSE06 gives 4.2.", "A carrier that is widely spread in r²SCAN isn't shown to be localised in the hybrid. Such an electron's level is less sure, and for interstitial 3d metals in Si has come out too shallow. The levels beside a charge of 0 aren't settled.", "A charge of −1 isn't counted, since its last carriers may belong to the host, and stay near the defect only in so small a cell. But it may be a real state of the defect.", "At each structure's end our DFT code searched for a lower electronic state, with the net spin free. The atoms were held in that search, so it can miss a state that is lower only once they have moved. At a charge of 0 the state that counts is that search's, with one unpaired electron, and lies 0.05 eV below the state with three unpaired electrons from which the search began, which is part of its gain on relaxing. At a charge of −1 the state that counts is that search's, with opposed moments and no net spin, and lies 0.83 eV below the state with no net spin from which the search began, which is part of its gain on relaxing.", "At a charge of +3 the defect was also relaxed from the structure and spin that it has in HSE06, which gave no clearly lower state that it holds tightly. At a charge of −1 the defect was also relaxed from the structure and spin that it has in HSE06, which gave no clearly lower state that it holds tightly. Last, this hybrid relaxed the defect straight from each supplied structure. At +4 that gave the state that counts, whose gain on relaxing is from there.", "With r²SCAN, VASP also relaxed the states that are stable or nearly so in a larger supercell, of 115 atoms whose images lie 12.2 Å apart, and corrected them likewise. That changed their energies by −0.07 eV at +5, −0.11 eV at +4, −0.07 eV at +3, −0.16 eV at +2, +0.13 eV at +1, −0.16 eV at 0 and +0.06 eV at −1. DD-RSH-CAM wasn't run in that cell, and its energies at those charges are given the same changes. Any other charge takes the change of the nearest one that was repeated. An exception is a charge of +2, where DD-RSH-CAM's energy is changed by +0.03 eV instead. There the larger cell seems to have fallen into a lower form that DD-RSH-CAM's cell already has, and whose gain would otherwise count twice. Relaxed in r²SCAN from DD-RSH-CAM's structure, and corrected likewise, the first cell too ends below its earlier energy, by at least the part that is left out.", "As the Fermi level rises through the gap, the defect's charge seems to go from +5 to +4, then +2, then 0, then −1. (+5/+4) lies 1.55 eV above the valence-band top and 2.31 eV below the conduction-band bottom. (+4/+2) lies 2.98 eV above the valence-band top and 0.88 eV below the conduction-band bottom. It takes more than one electron at once (negative U), and there the charge +3 lies 0.24 eV higher. (+2/0) isn't settled, and came out 3.11 eV above the valence-band top and 0.75 eV below the conduction-band bottom. It takes more than one electron at once (negative U), and there the charge +1 lies 0.33 eV higher. (0/−1) isn't settled, and came out 3.52 eV above the valence-band top and 0.34 eV below the conduction-band bottom.", "Counting from the valence-band top, the study from r²SCAN's energies, in HSE06's gap of 3.1 eV, has (+5/+4) at 1.19 eV; (+4/−1) unsettled at 2.80 eV. That puts (+5/+4) 1.86 eV below HSE06's conduction-band bottom. Not all of that study's levels are settled.", "At a charge of +4, with one unpaired electron and 62% of the atoms' spin on one Ti, it has 5 O at 1.80 to 1.99 Å, and one Ti atom has moved 4.9 Å away from it. At a charge of +2, with one unpaired electron and 72% of the atoms' spin on two Ti, it has 5 O at 1.80 to 2.03 Å, and one Ti atom has moved 2.8 Å away from it. At a charge of +5, it has 5 O at 1.81 to 2.04 Å, and one Ti atom has moved 2.8 Å away from it. At a charge of 0, with one unpaired electron and 85% of the atoms' spin on three Ti, it has 4 O at 1.93 Å, and one Pb atom has moved 1.1 Å away from it. At a charge of −1, it has 4 O at 1.95 to 2.05 Å, and one Pb atom has moved 1.0 Å away from it.", "The defect's own relaxation in DD-RSH-CAM gained 0.10 eV at +5, 0.08 eV at +4, 0.22 eV at +3, 0.64 eV at +2, 0.14 eV at +1, 0.85 eV at 0 and 1.12 eV at −1.", "At a charge of +5 the defect can capture an electron from the conduction-band bottom, which frees 2.31 eV. The atoms then rearrange, by 33.7 amu^½ Å in mass-weighted distance, and give 1.29 eV to phonons, so the emission peaks at 1.02 eV. An atom moves by 1.5 Å or more, even to the nearest copy of the final structure. Any error in DD-RSH-CAM's gap passes into these energies. So this capture's relaxation may include a step from one well to another, which one pair of parabolas doesn't describe, and no phonon energy, Huang–Rhys factor, barrier or width is given. This isn't the light of a transition within Ta's own d or f shells, which wasn't calculated. This hybrid's light, as it's calculated here, wasn't checked against measurement.", "Where Ta has a partly filled d or f shell, its levels are less sure, since its starting structures and spins come mostly from semilocal functionals, and a hybrid too can misplace such a shell. At a charge of +5 the correction for the cell's size is 0.8 eV. It takes the charge as a point, and hasn't been tested here at so high a charge, so what rests on that state is less sure than usual.", "At a charge of +5, +4 and +2 it has in effect taken one Ti's site in the first supercell, so the atom without a site is the host's."]}, "run_times": ["HSE06 single point, with a search for lower states, in our DFT code (60 atoms): 396 s on 8 vCPUs (AMD EPYC).", "HSE06 relaxation, with a search for lower states, in our DFT code, 11 runs (60 to 61 atoms): 192 to 2,297 s each on 8 vCPUs (AMD EPYC, Intel Xeon).", "HSE06 band edges of the host in our DFT code (5 atoms): 8 s on 16 vCPUs (AMD EPYC).", "HSE06 relaxation of the host's own cell in our DFT code (5 atoms): 46 s on 8 vCPUs (Intel Xeon).", "HSE06 band edges of the host in our DFT code (5 atoms): 23 s on 8 vCPUs (Intel Xeon).", "DD-RSH-CAM single point, with a search for lower states, in our DFT code (60 atoms): 433 s on 8 vCPUs (AMD EPYC).", "DD-RSH-CAM relaxation, with a search for lower states, in our DFT code, 11 runs (60 to 61 atoms): 430 to 6,191 s each on 8 vCPUs (AMD EPYC, Intel Xeon).", "DD-RSH-CAM band edges of the host in our DFT code (5 atoms): 13 s on 16 vCPUs (AMD EPYC).", "DD-RSH-CAM relaxation of the host's own cell in our DFT code (5 atoms): 74 s on 8 vCPUs (Intel Xeon).", "DD-RSH-CAM band edges of the host in our DFT code (5 atoms): 29 s on 8 vCPUs (AMD EPYC).", "HSE06 relaxation, with a search for lower states, in our DFT code, 2 runs (61 atoms): 24 to 30 s each on one H100.", "HSE06 single point, with a search for lower states, in our DFT code (61 atoms): 21 s on one H100.", "DD-RSH-CAM relaxation, with a search for lower states, in our DFT code, 2 runs (61 atoms): 41 to 56 s each on one H100.", "DD-RSH-CAM single point, with a search for lower states, in our DFT code (61 atoms): 33 s on one H100.", "HSE06 single point of a reference in our DFT code (1 atoms): 27 s on 8 vCPUs (AMD EPYC).", "r²SCAN single point, with a search for lower states, in our DFT code, 4 runs (60 to 61 atoms): 42 to 361 s each on 8 vCPUs (AMD EPYC, Intel Xeon).", "r²SCAN single point of a reference in our DFT code (1 atoms): 4 s on 8 vCPUs (AMD EPYC).", "G₀W₀ of the host in our DFT code (5 atoms): 7 s on 16 vCPUs (AMD EPYC).", "G₀W₀ of a doped supercell in our DFT code (61 atoms): 261 s on 16 vCPUs (Intel Xeon)."]}